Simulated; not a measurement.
{"formula": "C4H5BK2O7", "space_group": "P2_12_12_1", "property": "effective masses", "method": {"name": "r²SCAN+rVV10 without spin–orbit coupling or phonons, as the bare bands' conductivity masses, averaged over each edge's carriers at 300 K", "program": "The DFT code and BoltzTraP2 26.3.1"}, "notes": ["A carrier's mass is the harmonic mean over directions.", "The distance to the next band is the least at one k-point, among the states within 0.1 eV of the edge.", "A density-of-states mass gives the effective density of states at 300 K, and can lie under the conductivity mass where a band isn't parabolic.", "Values are capped at 50 mₑ. A heavier mass is only rough, and the interpolation's noise can make it far too light.", "Coordinates of k are in the reciprocal axes of the conventional cell.", "The remaining notes are on the crystal's structure and ground state.", "The gap in r²SCAN+rVV10 is typically 20 to 30% too narrow, by our tests."], "caution": "Some of these results are doubtful; see the notes after them.", "values": {"electron_mass_mₑ": "over 50", "electron_masses_by_direction_mₑ": {"along a": "over 50", "along b": "over 50", "along c": "over 50"}, "electron_density_of_states_mass_mₑ": 35, "effective_density_of_conduction_states_at_300_K_per_cm3": 5.1e+21, "conduction_bottom_at": "zone-boundary point k = (0.5, 0.5, 0)", "distance_to_the_next_conduction_band_eV": 0.0, "hole_mass_mₑ": 21, "hole_masses_by_direction_mₑ": {"along b": 13, "along a": 22, "along c": "over 50"}, "hole_density_of_states_mass_mₑ": 12, "effective_density_of_valence_states_at_300_K_per_cm3": 1e+21, "valence_top_at": "Γ", "distance_to_the_next_valence_band_eV": 0.0}, "structure": {"cell": {"a": 6.371, "b": 10.253, "c": 13.011}, "sites": [["K", "4a", 0.0457, 0.128, 0.4188], ["K", "4a", 0.204, 0.4607, 0.8052], ["H", "4a", 0.0231, 0.3077, 0.2061], ["H", "4a", 0.1267, 0.2453, 0.9758], ["H", "4a", 0.0846, 0.2212, 0.6395], ["H", "4a", 0.1939, 0.0339, 0.0425], ["H", "4a", 0.2141, 0.0805, 0.2092], ["B", "4a", 0.2011, 0.886, 0.213], ["C", "4a", 0.0274, 0.1649, 0.9522], ["C", "4a", 0.0651, 0.0457, 0.9885], ["C", "4a", 0.0516, 0.4232, 0.5365], ["C", "4a", 0.1441, 0.7009, 0.6196], ["O", "4a", 0.0025, 0.3676, 0.6198], ["O", "4a", 0.0971, 0.7785, 0.25], ["O", "4a", 0.1344, 0.8155, 0.6545], ["O", "4a", 0.1292, 0.0077, 0.2382], ["O", "4a", 0.1291, 0.1282, 0.6493], ["O", "4a", 0.1779, 0.38, 0.4706], ["O", "4a", 0.2129, 0.3809, 0.1399]], "relaxed_in": "r²SCAN+rVV10", "starting_structure": "a measured one from the Crystallography Open Database"}, "ground_state": {"method": "r²SCAN+rVV10", "program": "dft", "energy_above_hull_meV_per_atom": 106, "magnetic_order": "none"}, "notes_on_the_results": {"notes": ["The conduction band comes within 0.02 eV of its bottom at Γ too.", "Electrons, whose edge lies at the zone-boundary point k = (0.5, 0.5, 0): 52 mₑ along a, 390 along b and 1500 along c, with a harmonic mean of 130. Their band comes within 0.02 eV of that edge at Γ, where the gap counts as direct. Their density-of-states mass, with all bands and valleys, is 34.6 mₑ. Two bands meet at the edge, to within 5 meV.", "Holes, whose edge lies at Γ: 13.2 mₑ along b, 21.7 along a and 52 along c, with a harmonic mean of 21.2. Their density-of-states mass, with all bands and valleys, is 11.9 mₑ. At the edge's own wavevector, the next band lies 0.03 eV lower. Among the states within 0.1 eV of the edge, that vertical distance falls to zero."], "on_the_method": {"known_error": "We have no test on bands as narrow as its electrons' and holes', whose masses depend strongly on the functional, and whose real carriers often hop as small polarons."}}, "run_times": {"this_property": ["r²SCAN+rVV10 single point with band energies, 5 runs (76 atoms, 12 k-points): from 28 s (bands at 18 k-points) to 3.8 min (bands at 320 k-points) on 16 vCPUs, summing to 9.7 min.", "BoltzTraP2, band interpolation and Boltzmann transport (76 atoms, 16 bands, 68 irreducible k-points): 4 s on 4 vCPUs (AMD EPYC).", "Together these used 2.6 vCPU-hours."]}}